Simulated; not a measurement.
{"formula": "Hf2Cr4Zn3C3", "space_group": "C2/c", "property": "orbital make-up of the electronic states", "method": {"name": "r²SCAN, with Löwdin's projections of the states", "program": "our DFT code", "known_error": "In our tests on 61 crystals, our DFT code and VASP agreed within 0.05 eV on a centre and 1 point on a share nine times in ten, but another choice of orbitals often changes a share by 10 to 60% of itself, and typically moves a centre by 0.1 eV, or by 0.3 for an early metal's d and 0.7 for a metal's p."}, "notes": ["Our DFT code projects the states on free atoms' orbitals, made orthogonal by Löwdin's method, and our own script averages over energy, so counts and shares are approximate.", "A shell's centre is the mean energy of the middle 80% of its filled states, over all its element's atoms, and its marks are the means around their 10% and 90% points. Its count includes its share of the bonds, so a formally empty shell has one too.", "In our tests against measurement (in arXiv:1505.05245 and arXiv:2007.11150), r²SCAN put the d states of Zn and Cd 1.6 to 3.2 eV too high.", "Energies are from the Fermi level, and states are counted down to −17 eV. A shell may have gaps between its marks, so its centre is a mean and needn't be a level. Weight in a distant band can pull a mark far out, and the centre too.", "Densities of states are of both spins, and are converged to about 5%, except beside narrow peaks and in dips. Those at the Fermi level are averaged over about 0.1 eV, so beside a steep edge they take in its tail.", "The rest of the states lies in shells that aren't named, such as most elements' outer s, or in no orbital, as between the atoms. Most metals' empty p shells aren't projected on, so their neighbours' counts and shares take in part of that weight.", "These states are calculated without spin–orbit coupling, which would split Hf 5d.", "The remaining notes are on the crystal's structure and ground state.", "r²SCAN puts the magnetic metals Cr, Fe and Co too low in energy beside many of their compounds, so one that has been made can seem unstable, most of all where that element is among its competing phases.", "r²SCAN can give a metal moments that are too large, or that the real one lacks, and can choose the wrong order."], "structure": {"cell": {"a": 8.967, "b": 5.172, "c": 13.234, "beta": 103.26}, "sites": [["Hf", "8f", 0.043, 0.0804, 0.8891], ["Cr", "8f", 0.1091, 0.4096, 0.076], ["Cr", "8f", 0.2278, 0.42, 0.4238], ["Zn", "4e", 0, 0.436, 0.25], ["Zn", "8f", 0.2413, 0.1565, 0.2516], ["C", "4c", 0.25, 0.25, 0], ["C", "8f", 0.0847, 0.2547, 0.5]], "relaxed_in": "r²SCAN", "starting_structure": "a calculated one from the Open Quantum Materials Database"}, "values": {"filled_shells": {"Hf 5d": {"electrons_per_atom": 3.1, "centre_eV": -3.03, "lower_mark_eV": null, "upper_mark_eV": -0.6}, "Cr 3d": {"electrons_per_atom": 5.1, "centre_eV": -2.36, "lower_mark_eV": -6.0, "upper_mark_eV": -0.5}, "Zn 3d": {"electrons_per_atom": 9.9, "centre_eV": -7.2, "lower_mark_eV": -7.7, "upper_mark_eV": -6.8}, "C 2p": {"electrons_per_atom": 3.3, "centre_eV": -4.38, "lower_mark_eV": -6.1, "upper_mark_eV": -2.3}}, "states_at_the_fermi_level_per_eV_per_atom": 0.4, "mean_states_per_eV_per_atom_in_ranges_from_the_fermi_level": {"−1.5 to 0 eV": 0.69, "−0.3 to 0 eV": 0.49, "0 to 0.3 eV": 0.32, "0 to 1.5 eV": 0.47}, "shares_at_the_fermi_level_percent": {"Cr 3d": 62, "Hf 5d": 17, "C 2p": 8, "Zn 3d": 1, "the rest": 13}, "states_at_the_fermi_level_per_eV_per_atom_of_its_element": {"Hf 5d": 0.41, "Cr 3d": 0.74, "Zn 3d": 0.016, "C 2p": 0.12}}, "ground_state": {"method": "r²SCAN", "program": "our DFT code", "energy_above_hull_meV_per_atom": 68, "magnetic_order": "antiferromagnetic"}, "notes_on_the_results": {"notes": ["Part of Hf 5d lies far down, among the s bands, which pull its lower mark down to −8.4 eV, so that isn't given as a value.", "Within 1.5 eV of the Fermi level the density of states, per eV and atom and averaged over about 0.1 eV, is highest (0.84) at −0.55 eV. It stays above half of that from −2.33 to −0.03 eV, which reaches beyond those 1.5 eV. Within 1.5 eV of the Fermi level it is lowest (0.25) at +0.35 eV."]}, "run_times": {"this_property": ["Our DFT code, r²SCAN single point with density of states (24 atoms, 8×8×8 k-mesh, 15×15×15 k-mesh for the density of states, spin-polarised): 66 min on 16 vCPUs (Intel Xeon)."]}}